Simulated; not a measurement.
{"material": "CrB₂ on GaAs(001)", "family": "semiconductors under one contact", "design": {"semiconductor": "GaAs", "face": "(001)", "contact": "CrB2"}, "method": "Our DFT code. The contact is strained by up to 7% to fit the semiconductor's face, in up to eight orientations. For each, the learned potential PET-MAD searches where the two crystals end and how their outer atoms lie. Cells are ranked by its interface energy plus its energy for straining 1 nm of the contact. The lowest four, of those within 0.4 J/m² of the lowest, are relaxed in r²SCAN with PAW at 480 eV. Each alternates semiconductor and contact, with no vacuum and two interfaces, which are searched separately. Unless the face is polar, its barrier is the mean of the two. The electrostatic potential in the semiconductor's middle places the bulk's HSE06 band edges against r²SCAN's Fermi level, and the result is the mean over the cells. A cell's k-mesh is shifted to leave out the zone's centre and its other high-symmetry points, so that r²SCAN's narrow gap holds the Fermi level back less. VASP supplied the edges' small steps from the k-mesh to the true extrema, and the valence edge's rise by spin–orbit coupling.", "check_against_measurements": {"summary": "The calculated electron barriers were compared with 84 published values, for cleanly laid metals and a few silicides on 16 semiconductors, and their difference between two semiconductors under one contact was 0.42 eV off (root mean square), or 0.38 eV without two partly finished cases. Diamond, SiC, GaN and ZnO were then set aside, as their barriers had been 0.6 to 1.2 eV off in separate checks of changing the contact, and on the other eleven it was 0.30 eV off, against 0.58 eV for predicting none, with barriers that were 0.16 eV too low on average, and nearly 0.4 eV on ZnS, ZnTe and CdTe. The difference between two contacts on one III–V crystal was worse than predicting none, and so was that between two nitrides or other such compounds on Si or Ge. On Ge, counting a later comparison, six of the seven contacts that were calculated under 0.35 eV measure 0.49 to 0.60. The ordered alloys, InAs, GaSb, AlSb, AlP, BP, BAs, BeTe, CdSe, the polar faces of CdS, compound contacts on any of these but Si and Ge, hole barriers, interface energies and the effect of changing the face are unchecked.", "properties": {"electron barrier": {"bar": "missed, with an error in a change of 0.42 eV, against a bar of 0.40 and 1.50 for predicting no change, once two partly finished cases are counted", "least_change_taken_as_resolved": "0.45 eV"}}, "failed": {"a barrier's change between two contacts on one III–V crystal": "an error in a change of 0.22 eV, against a bar of 0.40 and 0.17 for predicting no change", "a barrier's change between two nitrides or other such compounds on Si or Ge": "an error in a change of 0.36 eV, against a bar of 0.40 and 0.26 for predicting no change"}}, "no_result": "3 of its 4 cells gave no result, as their electrons didn't reach self-consistency, their distances or energies were impossible, or their runs were lost.", "run_times": ["structure search with the learned potential PET-MAD, 7 runs (135 to 315 atoms): 399 to 2,363 s each on 16 vCPUs (AMD EPYC, Intel Xeon).", "r²SCAN relaxation in our DFT code, with no result, 3 runs: 7,289 to 16,991 s each on 60 vCPUs (Intel Xeon).", "r²SCAN relaxation in our DFT code (264 atoms): 5,407 s on 60 vCPUs (AMD EPYC).", "r²SCAN single point in our DFT code (264 atoms): 3,343 s on 60 vCPUs (AMD EPYC)."]}